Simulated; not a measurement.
{"formula": "BaCaBiBr", "space_group": "R-3m", "property": "orbital make-up of the electronic states", "method": {"name": "r²SCAN+rVV10, with Löwdin's projections of the states", "program": "our DFT code", "known_error": "In our tests on 61 crystals, our DFT code and VASP agreed within 0.05 eV on a centre and 1 point on a share nine times in ten, but another choice of orbitals often changes a share by 10 to 60% of itself, and typically moves a centre by 0.1 eV, or by 0.3 for an early metal's d and 0.7 for a metal's p."}, "notes": ["Our DFT code projects the states on free atoms' orbitals, made orthogonal by Löwdin's method, and our own script averages over energy, so counts and shares are approximate.", "A shell's centre is the mean energy of the middle 80% of its filled states, over all its element's atoms, and its marks are the means around their 10% and 90% points. Its count includes its share of the bonds, so a formally empty shell has one too.", "Energies are from the valence-band top, and states are counted down to −17 eV. A shell may have gaps between its marks, so its centre is a mean and needn't be a level. Weight in a distant band can pull a mark far out, and the centre too.", "The shares of the highest filled and the lowest empty state are means over any states that are degenerate with them. Those within 0.3 eV can differ, since a flatter band nearby can outweigh that state.", "The rest of the states lies in shells that aren't named, such as most elements' outer s, or in no orbital, as between the atoms. Most metals' empty p shells aren't projected on, so their neighbours' counts and shares take in part of that weight.", "The empty d shells of Ba and Ca are projected on for the shares, and not for the counts.", "The d shells of Ba and Ca are wide enough to take in part of the neighbours' states, so their weight in the filled states can be too high.", "These states are calculated without spin–orbit coupling, which would split Ba 5p, Bi 6p and Br 4p.", "The remaining notes are on the crystal's structure and ground state.", "Without spin–orbit coupling, the gap in r²SCAN+rVV10 of a compound of Pb, Bi or Po can be far wider than the real one, as it is in PbTe and Bi₂Te₃.", "With spin–orbit coupling a gap in r²SCAN+rVV10 is usually too narrow, so it needn't be nearer the real one than the gap without."], "values": {"filled_shells": {"Ba 5p": {"electrons_per_atom": 6.0, "centre_eV": -13.12, "lower_mark_eV": -13.2, "upper_mark_eV": -12.9}, "Bi 6s": {"electrons_per_atom": 1.8, "centre_eV": -9.05, "lower_mark_eV": -9.2, "upper_mark_eV": -9.0}, "Bi 6p": {"electrons_per_atom": 5.0, "centre_eV": -0.43, "lower_mark_eV": -1.3, "upper_mark_eV": -0.1}, "Br 4p": {"electrons_per_atom": 5.8, "centre_eV": -3.43, "lower_mark_eV": -4.0, "upper_mark_eV": -2.9}}, "shares_within_0.3_eV_of_the_valence_band_top_percent": {"Bi 6p": 72, "Ca 3d": 13, "Ba 5d": 9, "Br 4p": 2, "the rest": 3}, "shares_within_0.3_eV_of_the_conduction_band_bottom_percent": {"Ca 3d": 47, "Ba 5d": 31, "Br 4p": 2, "Bi 6p": 2, "the rest": 17}, "shares_of_the_highest_filled_state_percent": {"Bi 6p": 72, "Ca 3d": 19, "Ba 5d": 5, "Br 4p": 2, "the rest": 2}, "shares_of_the_lowest_empty_state_percent": {"Ba 5d": 45, "Ca 3d": 31, "Br 4p": 2, "Bi 6p": 1, "the rest": 19}}, "structure": {"cell": {"a": 5.276, "c": 38.902}, "sites": [["Ba", "6c", 0, 0, 0.1084], ["Ca", "6c", 0, 0, 0.3035], ["Bi", "6c", 0, 0, 0.3874], ["Br", "6c", 0, 0, 0.1954]], "relaxed_in": "r²SCAN+rVV10", "starting_structure": "a calculated one from the Alexandria database"}, "ground_state": {"method": "r²SCAN+rVV10", "program": "our DFT code", "energy_above_hull_meV_per_atom": 24, "magnetic_order": "none"}, "notes_on_the_results": {"notes": ["The highest energy at which Ba 5p holds most of the states is −12.84 eV, and the next band begins 3.55 eV above that."]}, "run_times": {"this_property": ["Our DFT code, r²SCAN+rVV10 single point with density of states, 2 runs (8 atoms, 6×6×6 k-mesh, 12×12×12 k-mesh for the density of states): 45 to 51 s each on 16 vCPUs (Intel Xeon).", "Of these, the runs added for the analysis of the shells (methods run: r²SCAN+rVV10) used 14 vCPU-minutes.", "Of these, the runs added for the analysis of the band edges (methods run: r²SCAN+rVV10) used 12 vCPU-minutes.", "A calculation may also rest on runs that weren't added for it."]}}